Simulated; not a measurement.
{"formula": "GeSb4S7", "space_group": "P2_1/m", "property": "electric field gradients and quadrupole couplings", "method": {"name": "r²SCAN+rVV10", "program": "dft", "known_error": "In our tests on 74 crystals, 83 quadrupole couplings of various elements lay typically 10% from the measured ones, and within 25% four times in five, though small ones can be far off."}, "notes": ["The gradients are for atoms at rest. Vzz is the tensor's principal value of largest size. A coupling is the size of eQVzz/h, for the isotope's tabulated quadrupole moment Q (Stone, IAEA, INDC(NDS)-0833, 2021). A site's number counts its element's sites in the structure's order.", "Spin–orbit coupling is left out, which can move the gradients at and beside Sb. In our tests it moved some heavy elements' by next to nothing, and Bi's in Bi₂Se₃ by over half.", "The remaining notes are on the crystal's structure and ground state.", "The gap in r²SCAN+rVV10 is typically 20 to 30% too narrow, by our tests."], "caution": "Some of these results are doubtful; see the notes after them.", "values": {"sites": {"Ge": {"Vzz_1e21_V_per_m2": -8.23, "asymmetry": 0.05, "isotope": "73Ge", "quadrupole_coupling_size_MHz": 39.0, "highest_NQR_line_MHz": 6.5}, "Sb1": {"Vzz_1e21_V_per_m2": -21.6, "asymmetry": 0.04, "Vzz_axis": "towards a neighbouring S", "isotope": "121Sb", "quadrupole_coupling_size_MHz": 283, "highest_NQR_line_MHz": 84.9}, "Sb2": {"Vzz_1e21_V_per_m2": -23.3, "asymmetry": 0.11, "Vzz_axis": "at 41° to its shortest bond (to S)", "isotope": "121Sb", "quadrupole_coupling_size_MHz": 306, "highest_NQR_line_MHz": 91.5}, "Sb3": {"Vzz_1e21_V_per_m2": -18.1, "asymmetry": 0.42, "Vzz_axis": "at 49° to its shortest bond (to S)", "isotope": "121Sb", "quadrupole_coupling_size_MHz": 238, "highest_NQR_line_MHz": 69.2}, "Sb4": {"Vzz_1e21_V_per_m2": -19.4, "asymmetry": 0.15, "Vzz_axis": "towards a neighbouring S", "isotope": "121Sb", "quadrupole_coupling_size_MHz": 254, "highest_NQR_line_MHz": 76.0}, "S1": {"Vzz_1e21_V_per_m2": 6.38, "asymmetry": 0.34, "isotope": "33S", "quadrupole_coupling_size_MHz": 10.7, "highest_NQR_line_MHz": 5.46}, "S2": {"Vzz_1e21_V_per_m2": -14.0, "asymmetry": 0.43, "isotope": "33S", "quadrupole_coupling_size_MHz": 23.5, "highest_NQR_line_MHz": 12.1}, "S3": {"Vzz_1e21_V_per_m2": 4.01, "asymmetry": 0.47, "isotope": "33S", "quadrupole_coupling_size_MHz": 6.72, "highest_NQR_line_MHz": 3.48}, "S4": {"Vzz_1e21_V_per_m2": 7.7, "asymmetry": 0.63, "isotope": "33S", "quadrupole_coupling_size_MHz": 12.9, "highest_NQR_line_MHz": 6.87}, "S5": {"Vzz_1e21_V_per_m2": -15.5, "asymmetry": 0.44, "isotope": "33S", "quadrupole_coupling_size_MHz": 26.0, "highest_NQR_line_MHz": 13.4}, "S6": {"Vzz_1e21_V_per_m2": 7.71, "asymmetry": 0.86, "isotope": "33S", "quadrupole_coupling_size_MHz": 12.9, "highest_NQR_line_MHz": 7.22}, "S7": {"Vzz_1e21_V_per_m2": 5.23, "asymmetry": 0.64, "isotope": "33S", "quadrupole_coupling_size_MHz": 8.78, "highest_NQR_line_MHz": 4.68}}}, "structure": {"cell": {"a": 11.343, "b": 3.814, "c": 13.97, "beta": 104.97}, "sites": [["Ge", "2e", 0.1377, 0.25, 0.2924], ["Sb", "2e", 0.4245, 0.25, 0.8759], ["Sb", "2e", 0.555, 0.25, 0.613], ["Sb", "2e", 0.8378, 0.25, 0.0272], ["Sb", "2e", 0.8479, 0.25, 0.4515], ["S", "2e", 0.0099, 0.25, 0.6088], ["S", "2e", 0.026, 0.25, 0.8923], ["S", "2e", 0.261, 0.25, 0.4617], ["S", "2e", 0.3926, 0.25, 0.0434], ["S", "2e", 0.5409, 0.25, 0.3172], ["S", "2e", 0.7386, 0.25, 0.7524], ["S", "2e", 0.7467, 0.25, 0.1744]], "relaxed_in": "r²SCAN+rVV10", "starting_structure": "a guess, made by putting other elements into another crystal's structure, and relaxing or resizing it with learned potentials"}, "ground_state": {"method": "r²SCAN+rVV10", "program": "dft", "energy_above_hull_meV_per_atom": 25, "magnetic_order": "none"}, "notes_on_the_results": {"notes": ["By Löwdin's projections, Sb1's p orbital along the axis of Vzz holds 0.88 electrons, and the two across it 0.75 each on average; Sb2's p orbital along the axis of Vzz holds 0.97 electrons, and the two across it 0.75 each on average; Sb4's p orbital along the axis of Vzz holds 0.86 electrons, and the two across it 0.74 each on average. These counts move charge from anions to cations, so they compare only between sites with like neighbours, and to about 0.03 electron. In our tests such counts followed large changes of a gradient, but not always those of about 10%.", "Where the asymmetry is near 1, Vzz's sign and axis say little.", "The remaining notes are on the crystal's structure and ground state.", "Learned potentials relaxed some other structures of this formula and put them higher, and DFT didn't calculate them, so one may still be lower."]}, "run_times": {"this_property": ["r²SCAN+rVV10 single point with electric field gradients (24 atoms, 72 k-points): 17 s on 16 vCPUs (AMD EPYC).", "r²SCAN+rVV10 single point (24 atoms, 72 k-points): 23 s on 16 vCPUs (AMD EPYC).", "Together these used 11 vCPU-minutes."]}}